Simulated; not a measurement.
{"formula": "La4Zr3O12", "space_group": "P1", "property": "point defect", "of": {"defect": "La on Zr's site", "site": ["Zr", "1a", 0.8445, 0.7008, 0.4631]}, "method": {"name": "DD-RSH-CAM supercell at one k-point, with the atoms held where r²SCAN left them after a search in PBEsol, and corrected for its size", "program": "VASP 6.6.1, with our DFT code for the band gap and the permittivities, and pydefect 0.10.1 for the correction"}, "notes": ["VASP then ran DD-RSH-CAM on four of the defect's structures and on the perfect cell, with the atoms held. Those are the states that were stable in r²SCAN or might become so, with any other spin that lay lowest in PBEsol but that neither of the two could hold, and the hybrid hasn't tested any other charge. The valence-band top is the perfect cell's highest level, moved by r²SCAN's step from its k-point to the true top, and the gap of 6.6 eV is DD-RSH-CAM's by our DFT code. DD-RSH-CAM's share of exact exchange falls from 100% at short range to 22% at long range, which is the inverse of the crystal's electronic permittivity, and is half way between at 0.3 Å. Where a band edge is made of d levels whose shell isn't full, DD-RSH-CAM's gap can be far too wide: by 1 to 3 eV in the monoxides from MnO to NiO (Liu et al., 2020, J. Phys.: Condens. Matter 32, 015502). In our tests it is 0.7 eV too wide in TiO₂, whose shell is empty, and in LiCoO₂, whose cobalt has no moment, it is 6.5 eV where HSE06 gives 4.2.", "Where La has a partly filled d or f shell, its levels are less sure, since its structures and spins come from semilocal functionals, and a hybrid too can misplace such a shell. Much of the conduction-band bottom lies on La, whose 4f levels r²SCAN misplaces, so the defect's levels are less sure than usual.", "This La has no valence electron left to give once the defect's charge is −1, so at +1 the further holes are on the host's atoms. Only the nearest neighbours are listed, so longer bonds may be left out.", "The remaining notes are on the crystal's structure and ground state.", "The gap in r²SCAN is typically 20 to 30% too narrow, by our tests."], "caution": "Some of these results are doubtful; see the notes after them.", "structure": {"cell": {"a": 6.622, "b": 6.635, "c": 6.638, "alpha": 98.03, "beta": 98.81, "gamma": 100.44}, "sites": [["La", "1a", 0, 0, 0], ["La", "1a", 0.0981, 0.2662, 0.5671], ["La", "1a", 0.4024, 0.788, 0.7201], ["La", "1a", 0.5629, 0.0938, 0.2636], ["Zr", "1a", 0.3245, 0.5352, 0.1561], ["Zr", "1a", 0.7177, 0.4068, 0.8758], ["Zr", "1a", 0.8445, 0.7008, 0.4631], ["O", "1a", 0.023, 0.3791, 0.9584], ["O", "1a", 0.1016, 0.9446, 0.6737], ["O", "1a", 0.1052, 0.5824, 0.4159], ["O", "1a", 0.275, 0.2513, 0.2676], ["O", "1a", 0.2855, 0.81, 0.0546], ["O", "1a", 0.3974, 0.4544, 0.8392], ["O", "1a", 0.5244, 0.7588, 0.4076], ["O", "1a", 0.6384, 0.0971, 0.9184], ["O", "1a", 0.663, 0.4872, 0.1846], ["O", "1a", 0.7522, 0.3183, 0.5696], ["O", "1a", 0.7701, 0.6994, 0.7692], ["O", "1a", 0.8801, 0.9529, 0.3097]], "relaxed_in": "r²SCAN", "starting_structure": "a guess, made by putting other elements into another crystal's structure, and relaxing or resizing it with learned potentials"}, "values": {"host_band_gap_eV": 6.57, "stable_charges": null, "transition_levels": [{"charges": "+1/0", "above_valence_band_eV": null, "below_conduction_band_eV": null}, {"charges": "0/-1", "above_valence_band_eV": null, "below_conduction_band_eV": null}]}, "ground_state": {"method": "r²SCAN", "program": "our DFT code", "energy_above_hull_meV_per_atom": 65, "magnetic_order": "none"}, "notes_on_the_results": {"notes": ["Charges from +3 to −1 were calculated, in a supercell of 57 atoms whose images lie 9.5 Å apart. There, at one mean-value k-point, away from Γ, VASP relaxed 17 defect structures with PBEsol, and then, with r²SCAN, the best at each charge that the defect held. A relaxation stops, often at its first step in the second functional, once it is predicted to gain under 4 meV more in the first or 8 meV in the second, and that gain is counted. One that runs out of steps may have up to 50 meV left. The size correction (after Kumagai and Oba) uses a static permittivity of 22 to 30 by axis. Of three sites it is on the one that is lowest at a charge of −1, by 0.04 and 0.73 eV in PBEsol. Its other charges were started only there, and on another site its levels may differ.", "The study in r²SCAN has these doubts. A hole traps itself beside it by 1.07 eV, and in the perfect crystal by 1.03 eV, so the defect hardly binds it, and the energy and levels at a charge of 0 aren't counted. The hybrid ran only on its structures, so a level beside a charge of 0 isn't settled here either.", "As the Fermi level rises through the gap, the defect's charge seems to go from +1 to 0, then −1. (+1/0) isn't settled, and came out 1.89 eV above the valence-band top and 4.68 eV below the conduction-band bottom. (0/−1) isn't settled, and came out 1.92 eV above the valence-band top and 4.64 eV below the conduction-band bottom.", "Counting from the valence-band top, the study from r²SCAN's energies, in HSE06's gap of 5.5 eV, has (+1/0) at 0.89 eV; (0/−1) at 1.07 eV. That puts (+1/0) 4.58 eV and (0/−1) 4.40 eV below HSE06's conduction-band bottom. That study's energy at a charge of 0 isn't plain r²SCAN's, whose self-interaction tends to spread a carrier. The trapped hole's energy is taken from its orbital, as calculated in the same structure without that carrier. Not all of that study's levels are settled.", "At a charge of −1, it has 7 O at 2.37 to 2.63 Å, where Zr had 7 O at 2.07 to 2.72 Å. At a charge of 0, with one unpaired electron and 77% of the atoms' spin on one O, it has 7 O at 2.36 to 2.63 Å, where Zr had 7 O at 2.07 to 2.72 Å. At a charge of +1, it has 7 O at 2.31 to 2.63 Å, where Zr had 7 O at 2.07 to 2.72 Å, and one O atom has moved 1.2 Å off its site, and two O have formed a bond of 1.48 Å.", "At a charge of +1, DD-RSH-CAM leaves a force of 1.1 eV/Å, net of any in the perfect cell, on an atom, so that state might gain up to some tenths of an eV by relaxing. With self-interaction taken out, the study in r²SCAN traps a hole 1.07 eV from the valence-band top, at a charge of 0. Methods can differ by half an eV or more on such a carrier, even on one structure.", "The remaining notes are on the crystal's structure and ground state.", "Another structure of this formula, one built by analogy with a form of Y₄Zr₃O₁₂, in space group P-1, lies 24 meV per atom below the crystal."], "on_the_method": {"known_error": "This sort of defect wasn't checked systematically, but donors' levels deeper than 0.1 eV were 0.4 eV from measured ones on average, and anion vacancies' 0.2 eV."}}, "run_times": {"this_property": ["Our DFT code, r²SCAN DFPT permittivity and Born charges with their ground state (19 atoms, 36 k-points, further k-points of its own for the field's response): 19 s on 16 vCPUs (AMD EPYC).", "Our DFT code, RPA@r²SCAN dielectric matrix at one q-point with its ground state (19 atoms, 2 k-points, 1,165 empty bands, 150 eV screening cutoff): 27 s on 16 vCPUs (AMD EPYC).", "Our DFT code, DD-RSH-CAM single point (19 atoms, 3×3×3 k-mesh): 2.6 min on 16 vCPUs (AMD EPYC).", "Our DFT code, DD-RSH-CAM's screened stand-in single point with band energies (19 atoms, 3×3×3 k-mesh, bands at 6 k-points): 3.5 min on 16 vCPUs (AMD EPYC).", "Our DFT code, r²SCAN single point (19 atoms, 36 k-points): 22 s on 4 vCPUs (AMD EPYC).", "Our DFT code, HSE06 single point with band energies (19 atoms, 3×3×3 k-mesh, bands at 6 k-points): 2.9 min on 16 vCPUs (AMD EPYC).", "Our DFT code, r²SCAN single point with band energies (19 atoms, 75 k-points, bands at 4 k-points): 12 s on 16 vCPUs (AMD EPYC).", "Our DFT code, r²SCAN DFPT Γ-point phonons, permittivity and Born charges with their ground state (19 atoms, 36 k-points, further k-points of its own for the field's response): 81 s on 16 vCPUs (AMD EPYC).", "pydefect, finite-size charge corrections, 28 runs: 2 to 5 s each on 4 vCPUs, summing to 75 s.", "Its runs, timed or not, include those on the perfect crystal, and the semilocal search for the defect's structures."]}}